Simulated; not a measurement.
{"property": "adsorption energy", "adsorbate": "MoO2Cl2", "adsorbate_name": "dichlorodioxomolybdenum", "adsorbate_formula": "Cl2MoO2", "surface": "bare Al(111)", "series": ["Adsorption of compounds of Mo on bare Al(111), changing the ligands", "Adsorption of MoO2Cl2 on the close-packed faces of bare metals, changing the metal"], "definition": "The energy of the slab with one adsorbate, less those of the relaxed clean slab and the free adsorbate, so that a negative one means binding. It has no zero-point, thermal or spin–orbit term.", "method": "Plane-wave PAW DFT, with a dipole correction and Gaussian smearing of 0.2 eV, extrapolated to none. r²SCAN+rVV10 relaxed the slabs at a cutoff of 570 eV with a shifted 2×2 mesh, and their energies are single points with a Γ-centred 3×3 mesh. rev-vdW-DF2 and vdW-DF2 each relaxed the lowest structure and its references again, with no search of its own (so a looser form may be lower in it) and with the slab scaled to its own lattice, at 510 eV (570 for vdW-DF2). The free adsorbate is in a box, at Γ with 0.01 eV of smearing. The DFT code's cutoffs are the middle of a smooth edge, and its single points have its search for lower electronic states. The slab's runs have no spin, and that with the adsorbate was tested for a magnetic state.", "slab": "The slab was cut from the bulk crystal, with 4 atomic layers. The lowest 2 are held at the bulk's places. Its cell has 64 Al, and one adsorbate on one side, which is 0.91 per nm².", "search": "The learned potential PET-MAD with D3 and another learned potential proposed poses from 208 starts and 48 further moves. DFT took a few steps in 10 trials, and went on to relax 3. The search was for the whole molecule, and didn't look for its reactions, whose products may lie much lower. Starts were put in contact, so a barrier may lie between the gas and a structure here.", "known_errors": "Against 16 measured energies of NH₃ and small organic molecules on Cu, Ag, Au and Pt, r²SCAN+rVV10 failed our check. It missed them by 0.22 eV on average (31% of their mean), always binding too strongly, and changes between like cases by 0.22 eV (42%). The other methods' errors in the energies were 11% in rev-vdW-DF2, 34% in vdW-DF2 and 55% in RPBE (4 cases). None of those adsorbates had Cl or Mo. Against the RPA on its own structures, on Cu, Ru, Mo and TiN, r²SCAN+rVV10 bound molecules more strongly by 0.42 eV on average (44%, in 38 cases), and atoms and radicals by 0.45 eV (12%, in 17). rev-vdW-DF2 did so by 21% and 13%. In 70 random cases, two searches that were at least as thorough as this one differed by over 0.05 eV in five (by up to 1.2 eV, or about 50%), and in a sixth only one of them found a minimum with the molecule whole. So a lower structure is missed in a few per cent or more. In 25 cases, 1.3 to 2 times the area moved the energy by 0.02 eV on average (1%), and 0.19 at most. On ten metallic faces two more held layers moved CO's and O's energies by 0.06 eV on average (2%), and by 0.13 at most.", "doubts": ["Some of these results are doubtful; see the notes after them."], "adsorption_energy_eV": {"r²SCAN+rVV10": -2.31, "rev-vdW-DF2": -2.39, "vdW-DF2": -2.96}, "agreement": "The 3 functionals agree on the sign. They span 0.65 eV, or 28% of r²SCAN+rVV10's value.", "lower_product_from_another_start": {"about": "So in r²SCAN+rVV10 the whole adsorbate is at best metastable. The barrier to this wasn't calculated and may be high, and other products may lie lower.", "binding": "It is split into ClMo (bonded to the surface's Al), 2 × O (bonded to the surface's Al) and Cl (bonded to the surface's Al). Within the adsorbate 2 Mo–O and 1 Mo–Cl bonds opened. Within the slab 3 Al–Al bonds opened.", "energy_from_the_same_zero_eV": {"r²SCAN+rVV10": -3.47, "rev-vdW-DF2": null, "vdW-DF2": -3.55}, "why_null": {"rev-vdW-DF2": "It didn't keep this form in that functional. It is split into Cl2Mo (bonded to the surface's Al) and 2 × O (bonded to the surface's Al). Within the adsorbate 2 Mo–O bonds opened. Within the slab 3 Al–Al bonds opened."}}, "in_r²SCAN+rVV10": {"geometry": {"about": "A bond here is a distance within 0.4 Å of the sum of two covalent radii, or 0.3 Å with H.", "binding": "Its Mo is bonded to 2 Al of the surface; 2 of its O are each bonded to 1 Al of the surface; 2 of its Cl are each bonded to 1 Al of the surface.", "bonds_to_the_surface": {"adsorbate Mo (which had bonds to 2 Cl and 2 O) to surface Al": {"ang": [2.48, 3.15], "bond_index_ICOBI": [0.69, 0.16]}, "adsorbate O (which had bonds to 1 Mo) to surface Al": {"ang": [1.79, 1.81], "bond_index_ICOBI": [0.57, 0.59]}, "adsorbate Cl (which had bonds to 1 Mo) to surface Al": {"ang": [2.31, 2.39], "bond_index_ICOBI": [0.57, 0.52]}}, "height_of_its_lowest_Mo_over_the_outermost_Al_ang": 1.96, "its_most_changed_bonds_free_and_adsorbed_ang": {"Mo–Cl": [[2.249, 2.688], [2.249, 2.601]], "Mo–O": [[1.675, 1.859], [1.675, 1.84]]}, "largest_move_in_the_slab_but_for_H_ang": {"Al": 0.4}, "shortest_distance_to_its_periodic_images_ang": 6.82}, "parts_of_the_energy_eV": {"straining_the_slab": 0.85, "straining_the_adsorbate": 5.74, "joining_the_two_in_those_shapes": -8.9}, "rVV10's_term_within_the_whole_eV": -0.42, "bader_charges_e": {"warning": "Some basins in these runs were ill defined or lay off the nuclei, so these charges are less sure than usual.", "net_on_the_adsorbate's_atoms": -3.58, "at_its_closest_bonds_before_and_after": {"adsorbate O (which had bonds to 1 Mo)": [-0.75, -1.27], "adsorbate Cl (which had bonds to 1 Mo)": [-0.48, -0.79], "adsorbate Mo (which had bonds to 2 Cl and 2 O)": [2.46, 0.54], "surface Al": [0.01, 0.4]}}, "dipole_of_the_free_adsorbate_debye": 1.22, "work_function_clean_and_covered_eV": [4.17, 4.78], "vibrations": {"about": "Harmonic and unscaled. The slab is fixed but for atoms bonded to the adsorbate (unless 6.5 or more times as heavy as their partner), so some modes are partly the slab's. The zero-point change is with all of it fixed. The adsorbed list has only modes with over 12% of their kinetic energy on the adsorbate, so it may lack the Al–Mo and Al–Cl stretching against the surface, in which mostly the slab's lighter atom moves. Modes against the surface are rough, and those under 100 cm⁻¹ aren't listed.", "free_per_cm": [1036, 1007, 458, 440, 344, 240, 207, 177, 117], "adsorbed_per_cm": [693, 680, 579, 533, 394, 315, 286, 266, 256, 242, 234, 203, 198, 192, 184, 167, 146, 125, 113, 102], "change_of_zero_point_energy_on_adsorption_eV": 0.0}, "other_relaxed_structures": [{"binding": "Its Mo is bonded to 2 Al of the surface; 1 of its O is bonded to 1 Al of the surface; 2 of its Cl are each bonded to 1 Al of the surface.", "closest_bonds": ["adsorbate Mo (which had bonds to 2 Cl and 2 O) to surface Al, 2.60 Å", "adsorbate O (which had bonds to 1 Mo) to surface Al, 1.78 Å"], "energy_from_the_same_zero_eV": -2.0}], "structure": {"about": "In Å, from the slab's nearest atom, with z along the outward normal.", "cell_ang": [[11.281, 0.0, 0.0], [-5.641, 9.77, 0.0], [0.0, 0.0, 28.0]], "adsorbate": ["Mo 2.00 -0.29 1.73", "O 2.09 -2.12 1.83", "O 0.15 -0.06 1.79", "Cl 4.63 -0.10 2.26", "Cl 2.06 2.24 2.37"], "nearest_atoms_of_the_slab": ["Al 0.00 0.00 0.00", "Al 1.69 -2.52 0.11", "Al 1.64 2.38 0.10", "Al 5.71 -0.04 0.13", "Al 2.97 0.01 -0.53", "Al 4.46 -2.52 -0.41", "Al -1.25 -2.49 -0.30", "Al -1.23 2.44 -0.31", "Al -2.79 -0.03 -0.26", "Al 4.46 2.46 -0.37", "Al 3.03 -4.94 -0.33", "Al 3.01 4.85 -0.32"]}}, "as_the_other_functionals_relaxed_it": {"rev-vdW-DF2": {"lattice_longer_by_percent": 1.3, "bond_from_its_Mo_to_Al_ang": 2.5}, "vdW-DF2": {"lattice_longer_by_percent": 2.6, "binding": "Its Mo is bonded to 2 Al of the surface; 2 of its O are each bonded to 1 Al of the surface; 2 of its Cl are each bonded to 1 Al of the surface. Within the slab 19 Al–Al bonds opened.", "bond_from_its_Mo_to_Al_ang": 2.54}}, "orbital_levels_from_the_vacuum_eV": {"about": "An empty level within 1.2 eV of the vacuum is left out.", "r²SCAN+rVV10": {"free_adsorbate": {"highest_filled": -8.68, "lowest_empty": -4.51}}}, "notes_on_the_results": {"doubts": ["In vdW-DF2 the adsorbate moved the slab otherwise than in r²SCAN+rVV10, by up to 1.8 Å.", "It counts as whole, but has 1 Mo–Cl bond stretched by over 18%, and so has gone part of the way to a reaction."]}, "runs_below": "They are those on the slab with its adsorbate, and any that ran out of memory. The references' had like inputs, and are left out with their warnings. The first steps were stopped after six on purpose, which the DFT code can call a failure.", "run_times": ["relaxations with a learned potential, and not DFT (69 atoms): 23 s on one shared H100.", "search for poses with the learned potential PET-MAD-S 1.6.0 and D3 (69 atoms): 926 s on 16 vCPUs (AMD EPYC).", "r²SCAN+rVV10 first steps from several poses in the DFT code, 3 runs (69 atoms): 108 to 405 s each on 8 vCPUs (AMD EPYC).", "r²SCAN+rVV10 relaxation (69 atoms): 66 s on 8 vCPUs (AMD EPYC).", "r²SCAN+rVV10 forces at displaced structures, for vibrations, in the DFT code (69 atoms): 1,925 s on 8 vCPUs (AMD EPYC).", "r²SCAN+rVV10 single point, 3 runs (69 atoms): 164 to 892 s each on 8 vCPUs (AMD EPYC).", "rev-vdW-DF2 relaxation, 2 runs (69 atoms): 90 to 135 s each on 8 vCPUs (AMD EPYC).", "rev-vdW-DF2 single point, 2 runs (69 atoms): 42 to 43 s each on 8 vCPUs (AMD EPYC).", "vdW-DF2 relaxation, 2 runs (69 atoms): 208 to 250 s each on 8 vCPUs (AMD EPYC).", "vdW-DF2 single point, 2 runs (69 atoms): 49 to 51 s each on 8 vCPUs (AMD EPYC)."]}